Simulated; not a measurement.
{"formula": "CsPaV2O8", "space_group": "P-3m1", "property": "band gap", "method": {"name": "HSE06, without phonons or spin–orbit coupling, but for the values that name the coupling", "program": "dft", "known_error": "In our three tests on gaps that end in an empty f level, HSE06 without spin–orbit coupling lay 0 to 1.1 eV above the measured optical gap."}, "notes": ["The change that spin–orbit coupling makes to the gap is from HSE06 made self-consistent with it.", "The remaining notes are on the crystal's structure and ground state.", "Few compounds of Pa have been made, so a missing competing phase is likelier than usual."], "values": {"band_gap_eV": 4.74, "gap_type": "indirect", "valence_top_at": "M", "conduction_bottom_at": "A", "least_direct_gap_eV": 4.8, "least_direct_gap_at": "A", "band_gap_with_spin_orbit_eV": 4.69, "least_direct_gap_with_spin_orbit_eV": 4.72}, "structure": {"cell": {"a": 5.853, "c": 8.305}, "sites": [["Cs", "1a", 0, 0, 0], ["Pa", "1b", 0, 0, 0.5], ["V", "2d", "1/3", "2/3", 0.2751], ["O", "2d", "1/3", "2/3", 0.0811], ["O", "6i", 0.1704, 0.8296, 0.3439]], "relaxed_in": "r²SCAN", "starting_structure": "a calculated one from the Alexandria database"}, "ground_state": {"method": "r²SCAN", "program": "dft", "energy_above_hull_meV_per_atom": 0, "band_gap_eV": 3.51, "band_gap_with_spin_orbit_eV": 3.43, "magnetic_order": "none"}, "run_times": {"this_property": ["HSE06 single point with band energies, 2 runs (12 atoms): 14 s (18 k-points, bands at 1 k-point) and 53 s (36 k-points, bands at 4 k-points) on 16 vCPUs.", "HSE06+SOC single point with band energies (12 atoms, 18 k-points, bands at 1 k-point): 2.2 min on 16 vCPUs (Intel Xeon).", "Together these used 53 vCPU-minutes."]}}